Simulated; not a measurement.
{"formula": "Ba8Pd4Pt", "space_group": "R-3m", "property": "plasma frequency and Fermi velocity", "method": {"name": "r²SCAN", "program": "The DFT code and BoltzTraP2 26.3.1", "known_error": "In our tests on 28 metals, its plasma frequencies missed the measured ones by 13% in the median and were mostly too high, most of all in the magnets Fe and FeSn, at 1.7 and 2.6 times the measured."}, "notes": ["BoltzTraP2 interpolated the bands from 116 irreducible k-points. The sums over the Fermi surface are at 300 K, without spin–orbit coupling. The plasma frequency is Drude's, unscreened. All electrons are taken to have one mean free path λ, which isn't calculated. Correlations that make electrons heavier are left out.", "These are the figures of the magnetic order that is given, and can change much with that order."], "caution": "The crystal's structure or ground state is in some doubt; see the notes after the results.", "structure": {"cell": {"a": 9.169, "c": 22.208}, "sites": [["Ba", "6c", 0, 0, 0.2562], ["Ba", "18h", 0.1615, 0.8385, 0.5862], ["Pd", "3a", 0, 0, 0], ["Pd", "9e", 0.5, 0, 0], ["Pt", "3b", 0, 0, 0.5]], "relaxed_in": "r²SCAN", "starting_structure": "a calculated one from the Alexandria database"}, "values": {"plasma_frequency_eV": 2.14, "rms_fermi_velocity_1e5_m_per_s": 4.07, "resistivity_times_mean_free_path_1e-16_ohm_m2": 46.9, "lowest_plasma_frequency_eV": 2.13, "highest_plasma_frequency_eV": 2.15, "resistivity_times_mean_free_path_along_best_axis_1e-16_ohm_m2": 45.3, "resistivity_times_mean_free_path_along_worst_axis_1e-16_ohm_m2": 47.8, "spin_polarisation_of_current_percent": -30}, "ground_state": {"method": "r²SCAN", "program": "dft", "energy_above_hull_meV_per_atom": 30, "magnetic_order": "ferromagnetic", "kind_of_order_is_decided_in_this_method": false}, "notes_on_the_results": {"notes": ["The plasma frequency is 2.13 eV in the ab plane and 2.15 along c, with a root mean square of 2.14.", "The resistivity times λ is 47.8 × 10⁻¹⁶ Ω m² in the ab plane and 45.3 along c, with a harmonic mean of 46.9.", "The mean plasma frequency is 1.26 eV for the majority spin and 1.72 eV for the minority spin, which add in squares. In these sums the two spins have 0.14 and 0.29 states per eV and atom, with root-mean-square velocities of 4.21 and 3.99 × 10⁵ m/s. With one relaxation time, the current's spin polarisation is 30%, in favour of the minority spin.", "The remaining notes are on the crystal's structure and ground state.", "The magnetic order is undecided, since no order with opposed spins was tried. DFT often gives a metal weak moments that the real one lacks, so this one's may not be real."]}, "run_times": {"this_property": ["r²SCAN single point with band energies, 5 runs (13 atoms, 6×6×6 k-mesh, spin-polarised): from 45 s (bands at 19 k-points) to 2.1 min (bands at 320 k-points) on 16 vCPUs (AMD EPYC), summing to 7.4 min.", "BoltzTraP2, band interpolation and Boltzmann transport, 3 runs (13 atoms): from 3 s (10 bands, 19 irreducible k-points) to 3 s (11 bands, 116 irreducible k-points) on 4 vCPUs (Intel Xeon), summing to 9 s.", "Together these used 2.0 vCPU-hours."]}}